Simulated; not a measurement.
{"formula": "Sr4N2Br", "space_group": "R-3m", "property": "plasma frequency and Fermi velocity", "method": {"name": "r²SCAN+rVV10", "program": "The DFT code and BoltzTraP2 26.3.1", "known_error": "In our tests on 28 metals, its plasma frequencies missed the measured ones by 13% in the median and were mostly too high, most of all in the magnets Fe and FeSn, at 1.7 and 2.6 times the measured."}, "notes": ["BoltzTraP2 interpolated the bands from 299 irreducible k-points. The sums over the Fermi surface are at 300 K, without spin–orbit coupling. The plasma frequency is Drude's, unscreened. All electrons are taken to have one mean free path λ, which isn't calculated. Correlations that make electrons heavier are left out."], "caution": "Some of these results are doubtful; see the notes after them.", "values": {"plasma_frequency_eV": 1.75, "rms_fermi_velocity_1e5_m_per_s": 4.95, "resistivity_times_mean_free_path_1e-16_ohm_m2": 79.4, "lowest_plasma_frequency_eV": 0.08, "highest_plasma_frequency_eV": 2.14, "resistivity_times_mean_free_path_along_best_axis_1e-16_ohm_m2": 53.0, "resistivity_times_mean_free_path_along_worst_axis_1e-16_ohm_m2": null}, "structure": {"cell": {"a": 3.871, "c": 42.903}, "sites": [["Sr", "6c", 0, 0, 0.117], ["Sr", "6c", 0, 0, 0.2791], ["N", "6c", 0, 0, 0.4187], ["Br", "3a", 0, 0, 0]], "relaxed_in": "r²SCAN+rVV10", "starting_structure": "a calculated one from the Alexandria database"}, "ground_state": {"method": "r²SCAN+rVV10", "program": "dft", "energy_above_hull_meV_per_atom": 4, "magnetic_order": "none"}, "notes_on_the_results": {"notes": ["The plasma frequency is 2.14 eV in the ab plane and 0.08 along c, with a root mean square of 1.75. On their own k-mesh, these sums have 0.13 states per eV and atom at the Fermi level.", "The resistivity times λ is 53.0 × 10⁻¹⁶ Ω m² in the ab plane and 41000 along c, with a harmonic mean of 79.4. A product of over 999 isn't given as a value, since it is only rough, and the k-mesh's noise can make it far too low.", "A plasma frequency under 0.2 eV may be mostly the k-mesh's noise."]}, "run_times": {"this_property": ["r²SCAN+rVV10 single point with band energies (7 atoms, 256 k-points, bands at 49 k-points): 6 s on 4 vCPUs (AMD EPYC).", "r²SCAN+rVV10 single point with band energies, 4 runs (7 atoms, 256 k-points): from 8 s (bands at 140 k-points) to 15 s (bands at 299 k-points) on 16 vCPUs (Intel Xeon), summing to 47 s.", "BoltzTraP2, band interpolation and Boltzmann transport, 3 runs (7 atoms, 1 band): from 3 s (49 irreducible k-points) to 3 s (299 irreducible k-points) on 4 vCPUs (AMD EPYC), summing to 9 s.", "Together these used 14 vCPU-minutes."]}}